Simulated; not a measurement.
{"series": "Ga in silicides, on a non-metal's site", "what_changes": "the host", "about": "These values are gathered from the members' own records, and the series may have further members that aren't given here. A pair of members is compared in the methods that have both. The methods disagree on it if two put it in opposite orders, each by more than any stated margin, and it's otherwise too close to tell if one is within that margin. Signs are counted likewise. A percentage is null where the mean size is within the margin. Agreement between methods doesn't show that they're right.", "quantities": [{"quantity": "the solution energy from the guest's element, with the replaced atom going to its own pure element, in eV", "methods_and_checks": [{"for": ["C49 TiSi₂ (Si site)", "TiSi (Si site)", "TiSi₂ (Si site)", "Ti₅Si₃ (Si site)", "CoSi₂ (Si site)", "NiSi (Si site)", "NiSi₂ (Si site)", "Ni₂Si (Si site)", "Ni₃Si (Si site)", "ZrSi₂ (Si site)", "NbSi₂ (Si site)", "MoSi₂ (Si site)", "Mo₃Si (Si site)", "CsCl-type RuSi (Si site)", "RhSi (Si site)", "TaSi₂ (Si site)", "WSi₂ (Si site)", "IrSi (Si site)"], "about": "Calculated in the DFT code at 0 K, at r²SCAN's structures, which began from a learned potential's search. The other methods are single points. These solution energies haven't been checked against measurements."}, {"for": ["VSi₂ (Si site)", "CoSi (Si site)"], "about": "The other methods are single points. These solution energies haven't been checked against measurements."}], "members": [{"member": "C49 TiSi₂ (Si site)", "r²SCAN": -0.03, "PBEsol": 0.14, "RPBE": 0.07, "optB86b-vdW": 0.05}, {"member": "TiSi (Si site)", "r²SCAN": 0.53, "PBEsol": 0.66, "RPBE": 0.61, "optB86b-vdW": 0.58}, {"member": "TiSi₂ (Si site)", "r²SCAN": 0.47, "PBEsol": 0.65, "RPBE": 0.52, "optB86b-vdW": 0.51}, {"member": "Ti₅Si₃ (Si site)", "r²SCAN": 0.82, "PBEsol": 0.96, "RPBE": 0.89, "optB86b-vdW": 0.87}, {"member": "VSi₂ (Si site)"}, {"member": "CoSi (Si site)"}, {"member": "CoSi₂ (Si site)", "r²SCAN": 0.76, "PBEsol": 0.84, "RPBE": 0.71, "optB86b-vdW": 0.68}, {"member": "NiSi (Si site)", "r²SCAN": 0.15, "PBEsol": 0.33, "optB86b-vdW": 0.16}, {"member": "NiSi₂ (Si site)", "r²SCAN": -0.37, "PBEsol": -0.15, "optB86b-vdW": -0.23}, {"member": "Ni₂Si (Si site)", "r²SCAN": 0.47, "PBEsol": 0.59, "RPBE": 0.46, "optB86b-vdW": 0.43}, {"member": "Ni₃Si (Si site)", "r²SCAN": 0.6, "PBEsol": 0.77, "RPBE": 0.58, "optB86b-vdW": 0.58}, {"member": "ZrSi₂ (Si site)", "r²SCAN": -0.17, "PBEsol": -0.02, "RPBE": -0.06, "optB86b-vdW": -0.08}, {"member": "NbSi₂ (Si site)", "r²SCAN": 0.36, "PBEsol": 0.52, "RPBE": 0.45, "optB86b-vdW": 0.4}, {"member": "MoSi₂ (Si site)", "note": "Its own record lists a doubt.", "r²SCAN": 0.46, "PBEsol": 0.61, "RPBE": 0.55, "optB86b-vdW": 0.48}, {"member": "Mo₃Si (Si site)", "r²SCAN": 0.52, "PBEsol": 0.65, "RPBE": 0.6, "optB86b-vdW": 0.53}, {"member": "CsCl-type RuSi (Si site)", "note": "Its own record lists a doubt.", "r²SCAN": 0.1, "PBEsol": 0.36, "RPBE": 0.29, "optB86b-vdW": 0.21}, {"member": "RhSi (Si site)", "r²SCAN": 0.62, "PBEsol": 0.73, "RPBE": 0.65, "optB86b-vdW": 0.62}, {"member": "TaSi₂ (Si site)", "r²SCAN": 0.3, "PBEsol": 0.45, "RPBE": 0.38, "optB86b-vdW": 0.33}, {"member": "WSi₂ (Si site)", "note": "Its own record lists a doubt.", "r²SCAN": 0.39, "PBEsol": 0.54, "RPBE": 0.48, "optB86b-vdW": 0.41}, {"member": "IrSi (Si site)", "r²SCAN": 0.8, "PBEsol": 0.88, "RPBE": 0.85, "optB86b-vdW": 0.8}]}, {"quantity": "the migration barrier of the guest and a vacancy as a pair, along the easiest direction, in eV", "methods_and_checks": [{"for": ["C49 TiSi₂ (Si site)", "TiSi (Si site)", "TiSi₂ (Si site)", "CoSi₂ (Si site)", "NiSi (Si site)", "NiSi₂ (Si site)", "ZrSi₂ (Si site)", "NbSi₂ (Si site)", "MoSi₂ (Si site)", "CsCl-type RuSi (Si site)", "RhSi (Si site)", "TaSi₂ (Si site)", "WSi₂ (Si site)", "IrSi (Si site)"], "about": "Calculated in the DFT code at 0 K, at r²SCAN's structures, which began from a learned potential's search. The other methods are single points. In compounds, activation energies were on average 51% off the measured ones, and 9 of 10 were too high. That misses our mark for the values."}, {"for": ["VSi₂ (Si site)", "CoSi (Si site)"], "about": "The other methods are single points. In compounds, activation energies were on average 51% off the measured ones, and 9 of 10 were too high. That misses our mark for the values."}], "members": [{"member": "C49 TiSi₂ (Si site)", "r²SCAN": 0.87, "PBEsol": 0.64, "RPBE": 0.7, "optB86b-vdW": 0.63}, {"member": "TiSi (Si site)", "r²SCAN": 2.98, "PBEsol": 2.88, "RPBE": 2.71, "optB86b-vdW": 2.78}, {"member": "TiSi₂ (Si site)", "r²SCAN": 0.63, "PBEsol": 0.72, "RPBE": 0.65, "optB86b-vdW": 0.6}, {"member": "VSi₂ (Si site)"}, {"member": "CoSi (Si site)"}, {"member": "CoSi₂ (Si site)", "note": "A host atom's hop limits the path, and atoms can take wrong sites well under its top. Cycles with two host atoms on wrong sites weren't tried, so the barrier is an upper bound. Its own record lists a doubt.", "r²SCAN": 1.61, "PBEsol": 1.62, "RPBE": 1.49, "optB86b-vdW": 1.56}, {"member": "NiSi (Si site)", "note": "A host atom's hop limits the path, and atoms can take wrong sites well under its top. Cycles with two host atoms on wrong sites weren't tried, so the barrier is an upper bound. Its own record lists a doubt.", "r²SCAN": 1.48, "PBEsol": 1.6, "RPBE": 1.37, "optB86b-vdW": 1.48}, {"member": "NiSi₂ (Si site)", "note": "A host atom's hop limits the path, and atoms can take wrong sites well under its top. Cycles with two host atoms on wrong sites weren't tried, so the barrier is an upper bound. Its own record lists a doubt.", "r²SCAN": 1.38, "PBEsol": 1.25, "RPBE": 1.19, "optB86b-vdW": 1.16}, {"member": "ZrSi₂ (Si site)", "r²SCAN": 1.34, "PBEsol": 1.16, "RPBE": 1.13, "optB86b-vdW": 1.11}, {"member": "NbSi₂ (Si site)", "r²SCAN": 0.74, "PBEsol": 0.77, "RPBE": 0.74, "optB86b-vdW": 0.73}, {"member": "MoSi₂ (Si site)", "note": "Its own record lists a doubt.", "r²SCAN": 0.61, "PBEsol": 0.62, "RPBE": 0.58, "optB86b-vdW": 0.56}, {"member": "CsCl-type RuSi (Si site)", "note": "Its own record lists a doubt.", "r²SCAN": 1.86, "PBEsol": 1.86, "RPBE": 1.64, "optB86b-vdW": 1.66}, {"member": "RhSi (Si site)", "r²SCAN": 0.92, "PBEsol": 0.91, "RPBE": 0.87, "optB86b-vdW": 0.9}, {"member": "TaSi₂ (Si site)", "r²SCAN": 0.74, "PBEsol": 0.75, "RPBE": 0.74, "optB86b-vdW": 0.73}, {"member": "WSi₂ (Si site)", "note": "Its own record lists a doubt.", "r²SCAN": 0.7, "PBEsol": 0.69, "RPBE": 0.66, "optB86b-vdW": 0.63}, {"member": "IrSi (Si site)", "r²SCAN": 1.17, "PBEsol": 1.16, "RPBE": 1.1, "optB86b-vdW": 1.14}]}, {"quantity": "the activation energy at a fixed concentration of vacancies, in eV", "methods_and_checks": [{"for": ["C49 TiSi₂ (Si site)", "TiSi (Si site)", "TiSi₂ (Si site)", "CoSi₂ (Si site)", "NiSi (Si site)", "NiSi₂ (Si site)", "ZrSi₂ (Si site)", "NbSi₂ (Si site)", "MoSi₂ (Si site)", "CsCl-type RuSi (Si site)", "RhSi (Si site)", "TaSi₂ (Si site)", "WSi₂ (Si site)", "IrSi (Si site)"], "about": "Calculated in the DFT code at 0 K, at r²SCAN's structures, which began from a learned potential's search. The other methods are single points. In compounds, activation energies were on average 51% off the measured ones, and 9 of 10 were too high. That misses our mark for the values."}, {"for": ["VSi₂ (Si site)", "CoSi (Si site)"], "about": "The other methods are single points. In compounds, activation energies were on average 51% off the measured ones, and 9 of 10 were too high. That misses our mark for the values."}], "members": [{"member": "C49 TiSi₂ (Si site)", "r²SCAN": 0.94, "PBEsol": 0.71, "RPBE": 0.76, "optB86b-vdW": 0.69}, {"member": "TiSi (Si site)", "r²SCAN": 3.0, "PBEsol": 2.91, "RPBE": 2.74, "optB86b-vdW": 2.81}, {"member": "TiSi₂ (Si site)", "r²SCAN": 0.52, "PBEsol": 0.61, "RPBE": 0.53, "optB86b-vdW": 0.49}, {"member": "VSi₂ (Si site)"}, {"member": "CoSi (Si site)"}, {"member": "CoSi₂ (Si site)", "note": "A host atom's hop limits the path, and atoms can take wrong sites well under its top. Cycles with two host atoms on wrong sites weren't tried, so the barrier is an upper bound. Its own record lists a doubt.", "r²SCAN": 1.52, "PBEsol": 1.52, "RPBE": 1.4, "optB86b-vdW": 1.46}, {"member": "NiSi (Si site)", "note": "A host atom's hop limits the path, and atoms can take wrong sites well under its top. Cycles with two host atoms on wrong sites weren't tried, so the barrier is an upper bound. Its own record lists a doubt.", "r²SCAN": 1.53, "PBEsol": 1.66, "RPBE": 1.41, "optB86b-vdW": 1.54}, {"member": "NiSi₂ (Si site)", "note": "A host atom's hop limits the path, and atoms can take wrong sites well under its top. Cycles with two host atoms on wrong sites weren't tried, so the barrier is an upper bound. Its own record lists a doubt.", "r²SCAN": 1.44, "PBEsol": 1.32, "RPBE": 1.27, "optB86b-vdW": 1.25}, {"member": "ZrSi₂ (Si site)", "r²SCAN": 1.42, "PBEsol": 1.25, "RPBE": 1.22, "optB86b-vdW": 1.19}, {"member": "NbSi₂ (Si site)", "r²SCAN": 0.7, "PBEsol": 0.72, "RPBE": 0.69, "optB86b-vdW": 0.7}, {"member": "MoSi₂ (Si site)", "note": "Its own record lists a doubt.", "r²SCAN": 0.79, "PBEsol": 0.74, "RPBE": 0.68, "optB86b-vdW": 0.68}, {"member": "CsCl-type RuSi (Si site)", "note": "Its own record lists a doubt.", "r²SCAN": 2.03, "PBEsol": 1.99, "RPBE": 1.75, "optB86b-vdW": 1.78}, {"member": "RhSi (Si site)", "r²SCAN": 0.8, "PBEsol": 0.84, "RPBE": 0.76, "optB86b-vdW": 0.8}, {"member": "TaSi₂ (Si site)", "r²SCAN": 0.73, "PBEsol": 0.75, "RPBE": 0.72, "optB86b-vdW": 0.73}, {"member": "WSi₂ (Si site)", "note": "Its own record lists a doubt.", "r²SCAN": 0.88, "PBEsol": 0.82, "RPBE": 0.77, "optB86b-vdW": 0.77}, {"member": "IrSi (Si site)", "r²SCAN": 1.02, "PBEsol": 1.07, "RPBE": 0.94, "optB86b-vdW": 1.01}]}, {"quantity": "the binding energy of the lowest pair of the guest and a vacancy, positive where they attract, in eV", "methods_and_checks": [{"for": ["C49 TiSi₂ (Si site)", "TiSi (Si site)", "TiSi₂ (Si site)", "CoSi₂ (Si site)", "NiSi (Si site)", "NiSi₂ (Si site)", "ZrSi₂ (Si site)", "NbSi₂ (Si site)", "MoSi₂ (Si site)", "CsCl-type RuSi (Si site)", "RhSi (Si site)", "TaSi₂ (Si site)", "WSi₂ (Si site)", "IrSi (Si site)"], "about": "Calculated in the DFT code at 0 K, at r²SCAN's structures, which began from a learned potential's search. The other methods are single points. In compounds, activation energies were on average 51% off the measured ones, and 9 of 10 were too high. That misses our mark for the values."}, {"for": ["VSi₂ (Si site)", "CoSi (Si site)"], "about": "The other methods are single points. In compounds, activation energies were on average 51% off the measured ones, and 9 of 10 were too high. That misses our mark for the values."}], "members": [{"member": "C49 TiSi₂ (Si site)", "r²SCAN": -0.07, "PBEsol": -0.07, "RPBE": -0.06, "optB86b-vdW": -0.06}, {"member": "TiSi (Si site)", "r²SCAN": -0.03, "PBEsol": -0.03, "RPBE": -0.02, "optB86b-vdW": -0.02}, {"member": "TiSi₂ (Si site)", "r²SCAN": 0.11, "PBEsol": 0.11, "RPBE": 0.12, "optB86b-vdW": 0.11}, {"member": "VSi₂ (Si site)"}, {"member": "CoSi (Si site)"}, {"member": "CoSi₂ (Si site)", "note": "A host atom's hop limits the path, and atoms can take wrong sites well under its top. Cycles with two host atoms on wrong sites weren't tried, so the barrier is an upper bound. Its own record lists a doubt.", "r²SCAN": 0.09, "PBEsol": 0.1, "RPBE": 0.1, "optB86b-vdW": 0.09}, {"member": "NiSi (Si site)", "note": "A host atom's hop limits the path, and atoms can take wrong sites well under its top. Cycles with two host atoms on wrong sites weren't tried, so the barrier is an upper bound. Its own record lists a doubt.", "r²SCAN": -0.05, "PBEsol": -0.06, "RPBE": -0.04, "optB86b-vdW": -0.06}, {"member": "NiSi₂ (Si site)", "note": "A host atom's hop limits the path, and atoms can take wrong sites well under its top. Cycles with two host atoms on wrong sites weren't tried, so the barrier is an upper bound. Its own record lists a doubt.", "r²SCAN": -0.06, "PBEsol": -0.07, "RPBE": -0.08, "optB86b-vdW": -0.08}, {"member": "ZrSi₂ (Si site)", "r²SCAN": -0.09, "PBEsol": -0.09, "RPBE": -0.08, "optB86b-vdW": -0.09}, {"member": "NbSi₂ (Si site)", "r²SCAN": 0.04, "PBEsol": 0.04, "RPBE": 0.05, "optB86b-vdW": 0.03}, {"member": "MoSi₂ (Si site)", "note": "Its own record lists a doubt.", "PBEsol": -0.12, "RPBE": -0.09, "optB86b-vdW": -0.12}, {"member": "CsCl-type RuSi (Si site)", "note": "Its own record lists a doubt.", "r²SCAN": -0.17, "PBEsol": -0.13, "RPBE": -0.11, "optB86b-vdW": -0.11}, {"member": "RhSi (Si site)", "r²SCAN": 0.11, "PBEsol": 0.07, "RPBE": 0.11, "optB86b-vdW": 0.09}, {"member": "TaSi₂ (Si site)", "r²SCAN": 0.0, "PBEsol": 0.01, "RPBE": 0.01, "optB86b-vdW": 0.0}, {"member": "WSi₂ (Si site)", "note": "Its own record lists a doubt.", "r²SCAN": -0.19, "PBEsol": -0.14, "RPBE": -0.11, "optB86b-vdW": -0.13}, {"member": "IrSi (Si site)", "r²SCAN": 0.15, "PBEsol": 0.09, "RPBE": 0.15, "optB86b-vdW": 0.13}]}]}